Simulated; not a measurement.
{"formula": "Cd4OS3", "space_group": "Pmn2_1", "property": "point defect", "of": {"defect": "interstitial H"}, "method": {"name": "DD-RSH-CAM supercell at one k-point, with the atoms held where r²SCAN left them after a search in PBEsol, and corrected for its size", "program": "VASP 6.6.1, with our DFT code for the band gap and the permittivities, and pydefect 0.10.1 for the correction", "known_error": "Hydrogen's levels were 0.13 eV from measured ones on average in eight semiconductors."}, "notes": ["Charges from +1 to −1 were calculated, in a supercell of 48 atoms whose images lie 9.5 Å apart. There, at one mean-value k-point, away from Γ, VASP relaxed eleven defect structures with PBEsol, and then, with r²SCAN, the best at each charge that the defect held. A relaxation stops, often at its first step in the second functional, once it is predicted to gain under 4 meV more in the first or 8 meV in the second, and that gain is counted. One that runs out of steps may have up to 50 meV left. The size correction (after Kumagai and Oba) uses a static permittivity of 9.5 to 10.3 by axis.", "Only its likeliest places were calculated, so a lower one may have been missed. Only the nearest neighbours are listed, so longer bonds may be left out.", "The remaining notes are on the crystal's structure and ground state.", "The gap of an oxide of Zn, Cd, In or tetravalent Sn in r²SCAN is often half the real one."], "caution": "Some of these results are doubtful; see the notes after them.", "values": {"host_band_gap_eV": 2.34, "stable_charges": [1, 0], "transition_levels": [{"charges": "+1/0", "above_valence_band_eV": 2.31, "below_conduction_band_eV": 0.02, "kind": "shallow donor"}]}, "structure": {"cell": {"a": 8.03, "b": 6.96, "c": 6.507}, "sites": [["Cd", "2a", 0, 0.1262, 0], ["Cd", "2a", 0, 0.8214, 0.4485], ["Cd", "4b", 0.2285, 0.6793, 0.0023], ["O", "2a", 0, 0.8263, 0.1096], ["S", "2a", 0, 0.1543, 0.6091], ["S", "4b", 0.2465, 0.3294, 0.1117]], "relaxed_in": "r²SCAN", "starting_structure": "a calculated one from the Alexandria database"}, "ground_state": {"method": "r²SCAN", "program": "our DFT code", "energy_above_hull_meV_per_atom": 37, "magnetic_order": "none"}, "notes_on_the_results": {"notes": ["VASP then ran DD-RSH-CAM on three of the defect's structures and on the perfect cell, with the atoms held. Those are the states that were stable in r²SCAN or might become so, and the hybrid hasn't tested any other charge. The valence-band top is the perfect cell's highest level, moved by r²SCAN's step from its k-point to the true top, and the gap of 2.3 eV is DD-RSH-CAM's by our DFT code. DD-RSH-CAM's share of exact exchange falls from 100% at short range to 18% at long range, which is the inverse of the crystal's electronic permittivity, and is half way between at 0.4 Å.", "As the Fermi level rises through the gap, the defect's charge goes from +1 to 0. (+1/0) is shallow: no deeper state of its electron was found, and a hydrogen-like model with a calculated band mass of 0.15 free-electron masses binds it by roughly 0.022 eV. No negative state was found to be stable in the gap.", "Counting from the valence-band top, the study from r²SCAN's energies, in HSE06's gap of 1.8 eV, has (+1/0) shallow, about 0.022 eV from the conduction-band bottom by a hydrogen-like model.", "At a charge of +1, it has 1 O at 0.97 Å, and one Cd atom has moved 1.0 Å away from it.", "In DD-RSH-CAM some of the charge is in a band at a charge of 0, so that state is left out.", "These further numbers aren't settled. A state at a charge of 0 isn't counted, since some of the charge is in a band. If it is counted, then by DD-RSH-CAM's own states, at +1, 0 and −1, (+1/0) lies 0.85 eV inside the conduction band. The energy of so spread an electron depends on the cell. At its one k-point, the perfect crystal's lowest empty level lies 1.35 eV above the conduction-band bottom, and the electron gains up to 0.31 eV by exchange with itself.", "A shallow level's depth isn't the hybrid's own, since the model takes its mass and permittivity from the study in r²SCAN. In our tests on nine oxides of Zn, Cd or main-group metals, DD-RSH-CAM's gap was always wider than the measured one, by 0.7 eV on average. So this gap may be too wide, and levels may lie nearer one edge or both than is given."]}, "run_times": {"this_property": ["Our DFT code, r²SCAN DFPT permittivity and Born charges with their ground state (16 atoms, 72 k-points, 336-point k-mesh for the density and further k-points of its own for the field's response): 5.5 min on 16 vCPUs (AMD EPYC).", "Our DFT code, RPA@r²SCAN dielectric matrix at one q-point with its ground state (16 atoms, 2 k-points, 1,517 empty bands, 150 eV screening cutoff): 46 s on 16 vCPUs (AMD EPYC).", "Our DFT code, DD-RSH-CAM single point (16 atoms, 54 k-points): 4.8 min on 16 vCPUs (AMD EPYC).", "Our DFT code, r²SCAN single point (16 atoms, 36 k-points): 18 s on 4 vCPUs (AMD EPYC).", "Our DFT code, HSE06 single point (16 atoms, 54 k-points): 3.5 min on 16 vCPUs (AMD EPYC).", "Our DFT code, r²SCAN single point with band energies (16 atoms, 54 k-points, bands at 4 k-points): 21 s on 4 vCPUs (AMD EPYC).", "Our DFT code, r²SCAN DFPT Γ-point phonons, permittivity and Born charges with their ground state (16 atoms, 72 k-points, 336-point k-mesh for the density and further k-points of its own for the field's response): 6.7 min on 16 vCPUs (AMD EPYC).", "pydefect, finite-size charge corrections, 14 runs: 2 to 3 s each on 4 vCPUs (AMD EPYC), summing to 31 s.", "Its runs, timed or not, include those on the perfect crystal, and the semilocal search for the defect's structures."]}}